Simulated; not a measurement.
{"formula": "CaTb5Al3", "space_group": "P6_3/mcm", "property": "barrier to an atom's migration", "of": {"atom": "Tb", "mechanism": "interstitial", "path": "the easiest"}, "method": {"name": "r²SCAN in a supercell, on paths from nudged elastic bands in the learned potential PET-OMat", "program": "Our DFT code, with UPET 0.3.1 and ASE 3.30 for the paths", "known_error": ""}, "notes": ["The barrier is the least energy, above the lowest form of one isolated interstitial, at which the hops that were found join into an endless path. The energy to make the interstitial, its binding to other defects, and zero-point motion are left out.", "The supercell has 54 atoms and repeats every 11.3 Å, with the crystal's lattice held. The interstitial is neutral, since the crystal is a metal.", "The potential's own figures and the hops' lengths come from structures that the learned potential PET-OMat relaxed and DFT didn't. The potential was trained on PBE.", "An element's sites are numbered in the order in which the structure lists them.", "The search follows a limited number of forms and hops, and can miss a lower path.", "Fixed settings of the search for hops, unless a run says otherwise: BFGS relaxes the defect's forms to 0.015 eV/Å or for 150 steps, whichever comes first. Each hop is first relaxed halfway along, in up to 5 of the roomiest ways past the atoms in between. Only hops that may bear on a barrier, and a few more, get a band, by one of those ways. Another way gets one only if its middle lies below that band's top, so a lower way can be missed. A band starts with 5 to 9 images between its ends, and has springs of 1 eV/Å² and the improved tangent. FIRE moves it to 0.3 eV/Å or for 25 steps, and then, with its top image climbing and looser limits for the others, to 0.04 eV/Å or for 80 steps. A band that passes a resting place is split there. A top image that hasn't settled is then moved on its own, by BFGS. A hop is given up if its ends relax to other places, if over 0.12 eV/Å is left on its top image, or if an atom jumps over 2.2 Å between images. In a larger cell BFGS relaxes each form and saddle to 0.01 eV/Å or for 110 steps, with a saddle kept from moving along its unstable mode, or along its band if none is found. It counts as lost there if its fastest atom's distance to one of its 4 nearest neighbours changes by over 0.3 Å. Any band still running 120 minutes into the search is stopped, and so is any relaxation at 180 minutes.", "Fixed settings of the denser bands in PET-OMat: up to 12 hops that still have no saddle, and may decide the easiest path or the barrier that was asked for, get such bands from two starts, and keep the lower. Those have 7 to 35 images between their ends, whatever number the run has set, and springs of 5 eV/Å². FIRE moves them whole for up to 250 steps, and only then do their top images climb, by BFGS. They are given up 220 minutes into the search, and in this potential the search's other two limits on time are 180 minutes longer than usual.", "Fixed settings of DFT's correction of a hop: it takes up to 10 quasi-Newton steps, which start from the potential's force constants and move no atom over 0.2 Å. They end once the next is predicted to change the energy by under 0.02 eV, or 0.06 after the last that is allowed, and that change is added. A saddle whose first forces reach 0.15 eV/Å (rms) is also tested by a step off it, if any step is left.", "The remaining notes are on the crystal's structure and ground state.", "Tb is calculated as trivalent, with its 4f electrons held in the core, so their moment and levels are left out. Its PAW file is pslibrary's, regenerated with an added f projector that was set by agreement with VASP."], "caution": "Some of these results are doubtful; see the notes after them.", "values": {"barrier_eV": 0.56, "path_crosses_the_crystal": "along c", "hops_calculated_in_DFT": [{"between": "two like forms of the interstitial", "atoms_move_by_Å": [3.2, 2.74, 1.26, 1.26], "saddle_above_the_lowest_form_eV": 0.56}, {"between": "two like forms of the interstitial", "atoms_move_by_Å": [2.79, 1.26, 1.26], "saddle_above_the_lowest_form_eV": 0.69}, {"between": "two like forms of the interstitial", "atoms_move_by_Å": [2.74, 2.74, 1.26, 1.26], "saddle_above_the_lowest_form_eV": 0.7}], "neighbours_of_the_atom_that_moves_farthest": {"at_the_limiting_saddle": "4 Tb at 2.81 to 3.28 Å and 3 Al at 2.93 to 3.11 Å", "nearest_other_atom_there": "Tb at 3.52 Å", "nearest_Tb_when_it_is_on_its_lattice_site": "8 at 3.34 to 3.47 Å"}, "by_the_learned_potential_alone": {"barrier_without_size_correction_eV": 0.29, "energies_along_the_limiting_hop_without_size_correction_eV": [0.0, 0.08, 0.22, 0.29, 0.16, 0.05, 0.01], "limiting_hop_bows_by_Å": 0.0}}, "structure": {"cell": {"a": 9.113, "c": 6.673}, "sites": [["Ca", "2b", 0, 0, 0], ["Tb", "4d", "1/3", "2/3", 0], ["Tb", "6g", 0.3314, 0, 0.25], ["Al", "6g", 0.662, 0, 0.25]], "relaxed_in": "r²SCAN", "starting_structure": "a calculated one from the Alexandria database"}, "ground_state": {"method": "r²SCAN", "program": "our DFT code", "energy_above_hull_meV_per_atom": 19, "magnetic_order_without_4f_moments": "none"}, "notes_on_the_results": {"notes": ["As the potential relaxes it in this supercell, without DFT, the interstitial is a pair of Tb atoms 2.76 Å apart, in place of one on a site of Tb2.", "The barrier isn't corrected for the strain between the defect and its periodic copies, which is often worth 0.1 eV. The potential's correction, from a cell of 216 atoms (19.4 Å), wasn't applied, since the potential misses r²SCAN's energy for a form or saddle here by over 0.2 eV. With the larger cell's energies, the potential's own barrier would go from 0.29 to 0.21 eV. No elastic band was run there, and its forms and saddles were only relaxed again, so one of them may have turned into another.", "On the potential's interstitial and saddle, r²SCAN found forces of 0.09 eV/Å (rms). Relaxing them in r²SCAN moved atoms by up to 0.15 Å. That took 1 step for the interstitial and 1 step for the saddle.", "Of 7 candidate hops, the potential has a finished band for 5. The search dropped 1 of the 7 beforehand, for lying over about 5 eV halfway or for sliding to another resting place. Those with no finished band include one in which 4 atoms move, by 3.45, 3.45, 1.26 and 1.26 Å, whose roughly relaxed middle lies at 2.01 eV.", "By the potential alone, on structures that it relaxed and with its size corrections, joining hops into one network in the ab plane takes no more than its own easiest path.", "Joining hops into one network in all three directions takes 0.69 eV, by a calculation that rests partly on structures which only the potential relaxed.", "In the supercell the potential has 0.32 eV for the saddle that limits its own easiest path, and on the same structures, with no atom moved, a second potential, MACE-MPA-0, has 0.68 eV."]}, "run_times": {"this_property": ["The learned potential PET-OMat, relaxations and nudged elastic bands for an interstitial's hops, then single points of the smaller cell in MACE-MPA-0 (55 atoms, at least 5 paths, minima and saddles relaxed again with 217 atoms): 38 min on 16 vCPUs (AMD EPYC).", "The learned potential PET-OMat, finite-difference Hessian to precondition DFT's steps, 4 runs (55 atoms): 17 to 21 s each on 4 vCPUs (AMD EPYC), summing to 75 s.", "Our DFT code, r²SCAN single point, 8 runs (55 atoms, 50 k-points): 2.4 to 3.7 min each on 16 vCPUs (Intel Xeon), summing to 25 min.", "Together these used 17 vCPU-hours."]}}